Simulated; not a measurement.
{"formula": "Ce3Th2O9", "space_group": "Cm", "property": "orbital make-up of the electronic states", "method": {"name": "r²SCAN+U (U = 1 eV on Ce), with Löwdin's projections of the states", "program": "dft", "known_error": "We haven't tested it with a U on an f shell, and without a U another choice of orbitals often changes a share by 10 to 60% of itself, and typically moves a centre by 0.1 eV, or by 0.3 for an early metal's d and 0.7 for a metal's p."}, "notes": ["The DFT code projects the states on free atoms' orbitals, made orthogonal by Löwdin's method, and our own script averages over energy, so counts and shares are approximate.", "A shell's centre is the mean energy of the middle 80% of its filled states, over all its element's atoms, and its marks are the means around their 10% and 90% points. Its count includes its share of the bonds, so a formally empty shell has one too.", "What a shell has below the lowest energy that is counted, as in the 2s bands of N, O and F, is left out, so its count can be short.", "Energies are from the Fermi level, and states are counted down to −12 eV. A shell may have gaps between its marks, so its centre is a mean and needn't be a level. Weight in a distant band can pull a mark far out, and the centre too.", "The U lowers the filled states of the shell that it acts on and raises the empty ones, so these figures depend on its size.", "Densities of states are of both spins, and are converged to about 5%, except beside narrow peaks and in dips. Those at the Fermi level are averaged over about 0.1 eV, so beside a steep edge they take in its tail.", "The rest of the states lies in shells that aren't named, such as most elements' outer s, or in no orbital, as between the atoms. Most metals' empty p shells aren't projected on, so their neighbours' counts and shares take in part of that weight.", "The d shells of Ce and Th are wide enough to take in part of the neighbours' states, so their weight in the filled states and at the Fermi level can be too high.", "The f shell of Th is empty in the free atom, so its count is mixed in from other states, and its weight in the filled states and at the Fermi level depends much on the projection.", "These states are calculated without spin–orbit coupling, which would split Ce 4f, Th 5f and Th 6d.", "The remaining notes are on the crystal's structure and ground state.", "r²SCAN+U can choose the wrong magnetic order, or give one to a crystal that really has none."], "caution": "The crystal's structure or ground state is in some doubt; see the notes after the results.", "values": {"filled_shells": {"Ce 5d": {"electrons_per_atom": 1.3, "centre_eV": -4.5, "lower_mark_eV": -5.5, "upper_mark_eV": -3.3}, "Ce 4f": {"electrons_per_atom": 1.0, "centre_eV": -1.14, "lower_mark_eV": -3.9, "upper_mark_eV": 0.0}, "Th 6d": {"electrons_per_atom": 1.3, "centre_eV": -4.9, "lower_mark_eV": -5.7, "upper_mark_eV": -3.6}, "Th 5f": {"electrons_per_atom": 0.6, "centre_eV": -3.62, "lower_mark_eV": -4.9, "upper_mark_eV": -2.8}, "O 2p": {"electrons_per_atom": 4.7, "centre_eV": -3.91, "lower_mark_eV": -5.3, "upper_mark_eV": -2.8}}, "states_at_the_fermi_level_per_eV_per_atom": 0.73, "mean_states_per_eV_per_atom_in_ranges_from_the_fermi_level": {"−1.5 to 0 eV": 0.097, "−0.3 to 0 eV": 0.48, "0 to 0.3 eV": 0.23, "0 to 1.5 eV": 0.49}, "shares_at_the_fermi_level_percent": {"Ce 4f": 96, "O 2p": 2, "Ce 5d": 1, "the rest": 1}, "states_at_the_fermi_level_per_eV_per_atom_of_its_element": {"Ce 5d": 0.044, "Ce 4f": 3.26, "Th 6d": 0.013, "Th 5f": 0.014, "O 2p": 0.022}}, "structure": {"cell": {"a": 13.145, "b": 3.923, "c": 9.675, "beta": 119.54}, "sites": [["Ce", "2a", 0, 0, 0], ["Ce", "2a", 0.1716, 0, 0.779], ["Ce", "2a", 0.3843, 0, 0.5653], ["Th", "2a", 0.5953, 0, 0.3941], ["Th", "2a", 0.7941, 0, 0.1774], ["O", "2a", 0.0002, 0, 0.2475], ["O", "2a", 0.1925, 0, 0.0347], ["O", "2a", 0.2015, 0, 0.5549], ["O", "2a", 0.3916, 0, 0.3263], ["O", "2a", 0.5792, 0, 0.1153], ["O", "2a", 0.5808, 0, 0.6307], ["O", "2a", 0.7827, 0, 0.4146], ["O", "2a", 0.8029, 0, 0.9275], ["O", "2a", 0.9717, 0, 0.7439]], "relaxed_in": "r²SCAN+U (U = 1 eV on Ce)", "starting_structure": "a calculated one from the Alexandria database"}, "ground_state": {"method": "r²SCAN+U", "program": "dft", "energy_above_hull_meV_per_atom": 19, "magnetic_order": "ferromagnetic", "kind_of_order_is_decided_in_this_method": false}, "notes_on_the_results": {"notes": ["Within 1.5 eV of the Fermi level the density of states, per eV and atom and averaged over about 0.1 eV, is highest (1.49) at the upper end of that range. Unaveraged, it is under 0.002, as in a gap or a very light band, from about −2.47 to −0.27 eV.", "The remaining notes are on the crystal's structure and ground state.", "One compound that might be among its lowest competing phases, Ce₁₆O₂₇ (from the Materials Project, space group P1, with 86 atoms in its primitive cell), went uncalculated, so the energy above the hull may be too low.", "Learned potentials relaxed some other structures of this formula and put them higher, and DFT didn't calculate them, so one may still be lower.", "The magnetic order is undecided, since the lowest states are too close to rank with confidence.", "The electrons with a U may settle in several states, and this is the lowest that a search found in this cell.", "The crystal comes out as a metal with its U, which suits insulators: a U favours moments, and an order of charges or orbitals that would open a gap can be missed."]}, "run_times": {"this_property": ["r²SCAN+U single point with density of states (14 atoms, 10×10×10 k-mesh, 18×18×18 k-mesh for the density of states, spin-polarised): 26 min on 16 vCPUs (Intel Xeon)."]}}